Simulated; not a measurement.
{"material": "amorphous As₄₁Ge₂₈Se₃₁", "nominal_atomic_percent": {"As": 41.0, "Ge": 28.0, "Se": 31.0}, "how_its_cells_were_made": "A learned potential (a NEP) cooled 6 melts of about 100 atoms (starting temperature 1200 K) at 0.7 K/ps, under 0.3 GPa, and another, PET-MAD, annealed them. VASP, in r²SCAN+rVV10 without spin, then relaxed each glass's atoms and volume at 0 K. The melts were cooled under a load, which was chosen to bring six trial glasses near their measured densities. So fast a quench leaves more disorder than a real glass has, and the composition may really crystallise or unmix.", "cell": "Number 1 of 6. One cell's values scatter about the glass's.", "atoms_in_the_cell": {"As": 40, "Ge": 27, "Se": 30}, "structure": {"method": "A learned potential's quench, last relaxed in r²SCAN+rVV10 by our DFT code.", "cubic_cell_side_angstrom": 13.61, "positions_angstrom": {"As": [[11.23, 3.81, 0.74], [4.16, 3.27, 11.27], [9.18, 10.96, 1.54], [13.13, 8.33, 3.82], [10.95, 0.39, 13.05], [7.09, 3.31, 5.19], [5.78, 3.95, 1.47], [10.82, 11.17, 3.38], [2.94, 11.58, 7.15], [12.42, 2.69, 2.56], [10.52, 5.54, 8.13], [5.9, 13.6, 9.92], [8.05, 13.3, 13.47], [10.5, 9.04, 0.71], [8.27, 11.28, 11.91], [7.29, 0.34, 2.55], [10.11, 0.63, 10.68], [13.46, 4.56, 3.88], [7.31, 10.08, 2.81], [0.7, 13.35, 4.33], [3.15, 5.8, 4.07], [8.95, 3.79, 1.66], [1.65, 4.3, 0.59], [9.68, 0.36, 6.41], [5.75, 12.02, 2.75], [11.6, 10.32, 11.46], [4.91, 9.44, 5.16], [3.38, 2.51, 5.75], [10.84, 2.56, 6.24], [8.34, 12.53, 9.78], [3.5, 1.84, 3.4], [0.78, 2.06, 1.2], [12.43, 10.35, 1.67], [2.95, 9.15, 6.72], [10.56, 7.42, 2.56], [9.31, 3.11, 4.09], [0.71, 6.14, 2.12], [5.66, 4.44, 9.86], [11.89, 0.03, 9.1], [5.96, 10.44, 12.4]], "Ge": [[12.49, 6.52, 5.29], [5.25, 12.07, 8.05], [5.4, 2.42, 13.19], [5.93, 2.24, 3.27], [3.12, 12.8, 4.77], [9.58, 10.18, 8.53], [1.2, 9.74, 4.94], [9.24, 0.67, 3.99], [6.69, 8.88, 6.83], [13.33, 1.12, 12.71], [2.71, 8.87, 11.41], [13.23, 8.57, 11.92], [12.18, 11.84, 13.29], [8.41, 6.47, 9.06], [2.74, 5.48, 11.15], [12.06, 6.09, 1.11], [1.63, 11.85, 9.29], [6.43, 9.01, 0.75], [5.77, 12.41, 0.29], [12.75, 11.37, 9.56], [1.07, 3.26, 5.76], [4.94, 7.44, 3.62], [3.44, 4.07, 2.26], [0.02, 1.39, 10.23], [7.35, 1.19, 6.56], [8.49, 6.25, 1.94], [0.9, 4.54, 7.9]], "Se": [[7.77, 4.86, 10.81], [0.11, 6.69, 7.27], [4.07, 0.46, 13.57], [3.02, 5.21, 8.66], [6.41, 12.67, 6.04], [6.6, 6.58, 7.51], [13.31, 11.58, 5.64], [3.3, 11.12, 10.88], [13.22, 3.7, 9.74], [4.47, 7.34, 11.34], [6.03, 9.96, 8.85], [9.56, 3.32, 8.07], [7.52, 1.78, 12.31], [10.2, 6.17, 5.84], [8.87, 9.55, 6.24], [12.08, 6.52, 12.36], [0.95, 8.18, 9.97], [6.14, 1.89, 8.5], [1.39, 8.9, 13.48], [2.41, 10.96, 3.25], [9.01, 8.36, 10.22], [7.15, 6.52, 3.92], [4.35, 8.01, 1.4], [13.59, 1.22, 6.2], [0.79, 12.59, 12.9], [2.13, 0.6, 9.48], [7.72, 7.18, 13.5], [4.42, 4.66, 5.73], [12.0, 9.79, 7.95], [11.22, 13.5, 2.96]]}}, "density": {"method": "The volume that VASP's r²SCAN+rVV10 gave after the learned potential's quench.", "known_error": "It was about 4% under the measured density in 32 chalcogenide glasses and films.", "g_per_cm3": 4.83}, "thermal_conductivity": {"method": "Calculated by the harmonic theory of Allen and Feldman, in r²SCAN+rVV10 without spin, by our plane-wave PAW DFT code. That relaxed the cell's atoms again at its volume, to 0.003 eV/Å, and found its force constants by perturbation theory, at 300 eV and Γ. They were interpolated to 4×4×4 wavevectors. The long-ranged forces of the Born charges are left out in this cell, where the filled and empty levels at that k-point, which may be a defect's, lie within 0.5 eV, and the levels there are smeared by 0.05 eV. A mode's diffusivity sums its couplings to the others by the heat flux, and we gave that sum's delta function a Gaussian's standard deviation of 0.46 meV, which is four spacings of the lower half of the modes. The modes have Bose–Einstein statistics, and the structure is frozen at every temperature. Anharmonicity, the long free paths of sound waves, any electrons' heat and a film's interfaces are left out.", "known_error": "It usually reads low, and it failed its check on changes. For about 35 chalcogenide glasses and films at room temperature, it gave a median of about 0.75 of the measured value, and 0.6 to 1.15 for eight in ten. Most bulk selenides read about 0.7, as did Ge₂Sb₂Te₅, the best-measured film, while one laboratory's films and two Te-rich glasses mostly read high. It followed the changes among bulk Ge–Ga–Se glasses, but among like tellurides it did worse than assuming none. Other temperatures are unchecked, and many such glasses soften or crystallise below 600 K.", "at_300_k_w_per_m_k": 0.197, "along_x_y_and_z_at_300_k_w_per_m_k": [0.212, 0.215, 0.165], "by_temperature_w_per_m_k": {"100 K": 0.174, "150 K": 0.187, "200 K": 0.193, "250 K": 0.196, "300 K": 0.197, "400 K": 0.199, "500 K": 0.2, "600 K": 0.2}}, "run_times": ["r²SCAN+rVV10 relaxation, perturbation theory and Allen–Feldman sums in our DFT code (97 atoms): 906 s on 16 vCPUs (AMD EPYC)."]}